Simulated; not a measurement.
{"formula": "Y4Ir", "space_group": "I4/m", "property": "a calculation that gave no result", "of": {"calculation": "magnetocrystalline anisotropy", "settings": {"functional": "r2SCAN", "self-consistent": false}}, "method": {"name": "magnetocrystalline anisotropy, for the crystal as relaxed in r²SCAN", "program": "dft"}, "caution": "The crystal's structure or ground state is in some doubt; see the notes after the results.", "structure": {"cell": {"a": 8.895, "c": 3.57}, "sites": [["Y", "8h", 0.2458, 0.4282, 0], ["Ir", "2a", 0, 0, 0]], "relaxed_in": "r²SCAN", "starting_structure": "a calculated one from the Alexandria database"}, "ground_state": {"method": "r²SCAN", "program": "dft", "energy_above_hull_meV_per_atom": 78, "magnetic_order": "antiferromagnetic"}, "notes_on_the_results": {"notes": ["The anisotropy is not settled, since the spins' response to spin–orbit coupling could not be solved.", "The remaining notes are on the crystal's structure and ground state.", "DFT often gives a metal weak moments that the real one lacks, so this one's may not be real."]}, "run_times": {"this_calculation": ["r²SCAN single point with force-theorem magnetic anisotropy, stopped by an error, 2 runs (10 atoms, 162 k-points, spin-polarised): 58 s to 2.6 min each on 16 vCPUs (Intel Xeon)."]}}